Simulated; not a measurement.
{"formula": "Cs2AgNbS4", "space_group": "Fddd", "property": "lattice thermal conductivity", "of": {"temperature_K": 600}, "method": {"name": "the phonons' Boltzmann equation with three-phonon, four-phonon and isotope scattering, and wave-like tunnelling between branches, on forces from r²SCAN+rVV10", "program": "The DFT code, phono3py 4.13 and FourPhonon 1.3, with our own scripts for the force constants", "known_error": "In our tests near 300 K, some in PBEsol, crystals that were too anharmonic for this method or had imaginary modes came out at 0.3 to 4 times the measured value."}, "notes": ["Wavevectors q are in the reciprocal axes of the conventional cell.", "The remaining notes are on the crystal's structure and ground state.", "r²SCAN+rVV10 puts Cu's and Ag's filled d levels too high, so such a compound's gap is typically 0.6 to 1.1 eV too narrow, and can close."], "caution": "Some of these results are doubtful; see the notes after them.", "structure": {"origin_choice": 2, "cell": {"a": 5.934, "b": 14.034, "c": 24.375}, "sites": [["Cs", "16g", 0.125, 0.125, 0.4453], ["Ag", "8a", 0.125, 0.125, 0.125], ["Nb", "8b", 0.125, 0.125, 0.625], ["S", "32h", 0.0924, 0.2786, 0.9297]], "relaxed_in": "r²SCAN+rVV10", "starting_structure": "a measured one from the Crystallography Open Database"}, "values": {"conductivity_W_per_m_K": null}, "ground_state": {"method": "r²SCAN+rVV10", "program": "dft", "energy_above_hull_meV_per_atom": 0, "magnetic_order": "none"}, "notes_on_the_results": {"notes": ["The conductivity isn't settled, since at 600 K the calculated widths of its phonons are on average 14.7% of their frequencies, and we trust this perturbation theory only up to 8%. Without four-phonon scattering, whose calculated rates are unsure once they are so high, the mean width would be 8.4%. The fitted force constants give no imaginary phonon.", "The solution itself came to 0.31 W/(m K), as a mean over directions. That and the figures below may be far off, and count as no values. In our tests, crystals that were too anharmonic mostly came out at 0.4 to 0.9 times their measured conductivities, but CuI at 4 times. The force constants were fitted to the forces in 86 randomly displaced supercells, with Born charges found by perturbation theory with r²SCAN.", "By direction, the solution came to 0.43 W/(m K) along a, 0.24 along b and 0.25 along c.", "The heat capacity is 1.28 MJ/(m³ K). In displacements as large as classical thermal motion's, the cubic forces are 29% of the harmonic ones. The strongest bonds set that figure, which says little of a loosely held atom. Over all the modes, most of which carry little heat, the phonons' widths are on average 14.7% of their frequencies, and would be 8.4% without four-phonon scattering. Four-phonon collisions make 34% of the scattering of those that carry the heat.", "Half of the heat is carried by phonons below 25 cm⁻¹, and nine tenths below 111, in a spectrum that reaches 441 and whose widest gap runs from 266 to 411. Half is carried by free paths of over 3.2 nm, in modes that hold 1.0% of the heat capacity. Half is carried by phonons that are faster than 1.4 km/s, and half by those that live longer than 2.5 ps. These medians follow whichever modes still carry the heat, so more scattering can raise them.", "By frequency, in steps of 20 cm⁻¹ from zero, the shares of the heat are 37, 28, 8, 7, 8, 5 and 2%, with 5% above 140. By branch, counted from the lowest at each wavevector, the first 6 carry 23, 17, 9, 12, 4 and 1%, and the other 42 together 35%.", "These are the 8 modes with the largest shares of the heat on this mesh of 540 wavevectors, each with its number of equivalent wavevectors, its frequency, speed and lifetime, and their joint share: branch 2 at q = (1/9, 0, 1/3), ×4, 13 cm⁻¹, 2.0 km/s, 12 ps, 3.1%; branch 3 at q = (0, 0, 1/3), ×2, 12 cm⁻¹, 2.5 km/s, 16 ps, 2.9%; branch 4 at q = (1/9, 0, 0), ×2, 24 cm⁻¹, 3.4 km/s, 5.5 ps, 2.8%; branch 4 at q = (1/9, 1/5, 0), ×4, 27 cm⁻¹, 3.0 km/s, 4.4 ps, 2.6%; branch 3 at q = (0, 1/5, 0), ×2, 12 cm⁻¹, 2.5 km/s, 14 ps, 2.6%; branch 1 at q = (0, 1/5, 1/3), ×4, 9 cm⁻¹, 1.3 km/s, 25 ps, 2.4%; branch 2 at q = (1/9, 1/5, 1/3), ×8, 16 cm⁻¹, 1.6 km/s, 7.1 ps, 2.1%; branch 1 at q = (1/9, 1/5, 0), ×4, 9 cm⁻¹, 1.4 km/s, 15 ps, 1.9%. The modes nearest Γ also stand for the longer waves that the mesh misses, so their shares, and those of the lowest frequencies, depend on the mesh. The four-phonon rates are sampled at random, so the lifetime and share of a mode that is scattered mostly that way can be far off.", "It would be 46% higher without four-phonon scattering, the same with one isotope of each element, and the same by relaxation times. Tunnelling between modes gives 48% of it, or 0.15 W/(m K), which is left out of the shares of the heat above. Our own correction for the longest sound waves, which phono3py's mesh samples poorly, gives 7% of the conductivity. In grains of 100 nm, whose walls scatter every phonon, it is 0.29 W/(m K), or 94% as much. That includes 0.15 W/(m K) of tunnelling, which was calculated again with the walls' scattering added to the modes' widths. Of the heat in those grains, tunnelling aside, half is carried below 27 cm⁻¹ and nine tenths below 111, and the lowest three branches carry 45%. With tunnelling, the conductivity within such a grain is 0.42 W/(m K) along a, 0.23 along b and 0.23 along c. Tunnelling isn't calculated again for the mean values without four-phonon scattering and with one isotope of each element, but is held at 0.15 W/(m K).", "By the fitted force constants, the lowest optical mode at Γ is 16 cm⁻¹, moving the atoms mostly along a, with 73% of its kinetic energy on Cs and 16% on S; and the lowest mode of the waves that double the cell, at the zone-boundary point q = (0, 0, 1), is 10 cm⁻¹, with 45% of its kinetic energy on Cs, 22% on S, 17% on Ag and 16% on Nb. Under 40 cm⁻¹ the fit can be off by tens of cm⁻¹, and can hide a weak instability. A mode can be low because its atoms are heavy, so these shares needn't show which atom is held most loosely.", "At 600 K its phonons are strongly damped. Heat then also shifts their frequencies, which is left out, and can change the value by a third or more.", "A separate calculation of its harmonic spectrum, by frozen waves, found no imaginary mode at its own wavevectors."]}, "run_times": {"this_property": ["Drawing of randomly displaced supercells: 1 s on 4 vCPUs (AMD EPYC).", "r²SCAN+rVV10 single point, 90 runs: from 9 s (80 atoms, 3 k-points) to 52 s (80 atoms, 12 k-points) on 16 vCPUs (AMD EPYC), summing to 35 min.", "r²SCAN DFPT permittivity and Born charges with their ground state (16 atoms, 40 k-points, further k-points of its own for the field's response): 33 s on 16 vCPUs (AMD EPYC).", "phono3py and FourPhonon, phonon Boltzmann transport with three-phonon scattering and randomly sampled four-phonon processes, after a fit of force constants to given forces (16 atoms, 540 three-phonon q-points): 4.9 min on 16 vCPUs (Intel Xeon).", "Together these used 11 vCPU-hours."]}}